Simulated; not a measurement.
{"formula": "La2MgZnTe5", "space_group": "Cmc2_1", "property": "point defect", "of": {"defect": "F on Te's site", "site": ["Te", "4a", 0, 0.2861, 0.0231]}, "method": {"name": "r²SCAN+rVV10 supercell at one k-point, searched from several starting structures in PBEsol, corrected for its size, and set against HSE06's band edges", "program": "VASP 6.6.1, with our DFT code for the band edges and the permittivity, and pydefect 0.10.1 for the correction"}, "notes": ["Charges from +1 to −1 were calculated, in a supercell of 54 atoms whose images lie 11.5 Å apart. There, at one mean-value k-point, away from Γ, VASP relaxed twelve defect structures with PBEsol, and then, with r²SCAN+rVV10, the best at each charge that the defect held. A relaxation stops, often at its first step in the second functional, once it is predicted to gain under 4 meV more in the first or 8 meV in the second, and that gain is counted. One that runs out of steps may have up to 50 meV left. The size correction (after Kumagai and Oba) uses a static permittivity of 19 to 20 by axis. Of three sites it is on the one that is lowest at a charge of +1, by 0.76 and 0.92 eV in PBEsol. Its other charges were started only there, and on another site its levels may differ. Of the five sites that Te has, only three were calculated.", "F₂ is taken as no richer than at 1000 K and 1 bar, and all else is at 0 K.", "Only the nearest neighbours are listed, so longer bonds may be left out.", "The remaining notes are on the crystal's structure and ground state.", "Without spin–orbit coupling, a narrow gap in r²SCAN+rVV10 of a compound of Sb, Te, Hg or Tl can be too wide as well as too narrow.", "With spin–orbit coupling a gap in r²SCAN+rVV10 is usually too narrow, so it needn't be nearer the real one than the gap without."], "caution": "Some of these results are doubtful; see the notes after them.", "structure": {"cell": {"a": 4.366, "b": 19.011, "c": 12.95}, "sites": [["La", "4a", 0, 0.1132, 0], ["La", "4a", 0, 0.1307, 0.3839], ["Mg", "4a", 0, 0.2025, 0.6738], ["Zn", "4a", 0, 0.4367, 0.2318], ["Te", "4a", 0, 0.0468, 0.6246], ["Te", "4a", 0, 0.2861, 0.0231], ["Te", "4a", 0, 0.3103, 0.3335], ["Te", "4a", 0, 0.3544, 0.688], ["Te", "4a", 0, 0.4977, 0.9078]], "relaxed_in": "r²SCAN+rVV10", "starting_structure": "a calculated one from the Alexandria database"}, "values": {"host_band_gap_eV": 1.37, "stable_charges": [1, 0], "further_charges_may_be_stable": true, "transition_levels": [{"charges": "+1/0", "above_valence_band_eV": 1.34, "below_conduction_band_eV": 0.04, "kind": "shallow donor"}], "formation_energy_with_fermi_level_at_valence_band_top_eV": {"+1": 0.48, "0": 1.82}, "formation_energy_with_fermi_level_in_mid_gap_eV": 1.16, "growth_for_these_energies": {"favours_the_defect": "most", "chemical_potentials_from_elements_at_0_K_eV": {"F": -5.3, "Te": -1.04}, "in_equilibrium_with": ["the phases into which the crystal would decompose, in its place", "solid La₂Te₃ (structure by analogy)", "solid MgTe from the Materials Project", "solid ZnTe from the Materials Project", "solid MgF₂ from the Materials Project", "solid LaZn₁₃ from the Materials Project"]}}, "ground_state": {"method": "r²SCAN+rVV10", "program": "our DFT code", "energy_above_hull_meV_per_atom": 21, "magnetic_order": "none"}, "notes_on_the_results": {"notes": ["Aligned by the mean electrostatic potential, HSE06's valence-band top lies 0.24 eV below r²SCAN+rVV10's, and its conduction-band bottom 0.07 eV above r²SCAN+rVV10's, whose gap is 1.06 eV with the supercell's settings. These values leave out spin–orbit coupling, which narrows the ground state's gap by 0.20 eV. Unless it is said below, a deep level stays put while those edges move, so its depth changes by that edge's shift.", "The level (+1/0) is shallow: no deeper state of its electron was found by a search that began in PBEsol, and a hydrogen-like model with a calculated band mass of 0.97 free-electron masses binds it by roughly 0.035 eV.", "At a charge of +1, it has 2 La at 2.35 Å, where Te had 2 Mg at 2.94 Å and 3 La at 3.24 to 3.30 Å (of which 1 La is now 4.28 Å away and 2 Mg are now 3.95 Å away), and lies 1.2 Å off the site.", "These energies put the crystal 21 meV per atom above its competing phases of other formulas, which is within the functional's error, so it is taken as level with them, which narrows the chemical potentials' range or fixes them.", "Much of the conduction-band bottom lies on La, whose 4f levels r²SCAN+rVV10 misplaces, so the defect's levels are less sure than usual. At a charge of −1 the extra electrons spread widely from each of the search's usual starting structures that settled in PBEsol, whose conduction band lies too low. So four distorted starting structures were relaxed again at a k-point where that band lies 0.11 eV higher. None gave a settled structure with those electrons localised in the gap. A DX centre isn't ruled out."], "on_the_method": {"known_error": "Twenty donors' levels were 0.15 eV from measured ones on average, but the seven deeper than 0.1 eV were 0.4 off and the worst 1.4; formation energies were 0.5 eV off for Schottky and Frenkel pairs, nearly all in halides, and a like calculation of neutral oxygen vacancies was 0.8 eV off."}}, "run_times": {"this_property": ["Our DFT code, r²SCAN single point, 2 runs (18 atoms): 21 s (20 k-points) and 51 s (80 k-points) on 4 vCPUs (AMD EPYC).", "Our DFT code, r²SCAN single point with band energies (18 atoms, 20 k-points, bands at 48 k-points): 22 s on 16 vCPUs (AMD EPYC).", "Our DFT code, r²SCAN single point with band energies, 2 runs (18 atoms): 28 s (60 k-points, bands at 4 k-points) and 34 s (20 k-points, bands at 16 k-points) on 4 vCPUs (AMD EPYC).", "Our DFT code, HSE06 single point with band energies (18 atoms, 48 k-points, bands at 1 k-point): 13 min on 32 vCPUs (AMD EPYC).", "Our DFT code, r²SCAN DFPT Γ-point phonons, permittivity and Born charges with their ground state (18 atoms, 81 k-points, further k-points of its own for the field's response): 5.0 min on 16 vCPUs (AMD EPYC).", "pydefect, finite-size charge corrections, 13 runs: 2 to 3 s each on 4 vCPUs, summing to 27 s.", "Its runs, timed or not, include those on the perfect crystal, and any on an element, but not those behind its hull of competing phases."]}}